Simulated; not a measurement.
{"step": "SiClCH2CHCH2* → CH2CHCH2* + SiCl*", "face": "MnP-type RhSi(011)", "about": "Part of a network of reactions for the thermal atomic layer deposition of RhSi on itself. The slab was cut from the crystal at rev-vdW-DF2's lattice (a = 5.570, b = 3.107, c = 6.393 Å), and is 7.0 Å thick, with its lowest 50% of atoms held and Si outermost. In rev-vdW-DF2 it had the lowest surface energy of 38 endings of 9 low-index faces that aren't polar, each in its smallest cell, at chemical potentials midway between those of the film's equilibria with its two neighbouring solids. In rev-vdW-DF2's tests of this slab with Cl, CO and an adatom, a finer k-mesh than the energies' moved an energy of adsorption by up to 0.02 eV (1.2%), and more held layers by 0.05 eV (3.8%), where the percentages are of those energies' mean size. The film is taken to be this form of the crystal, though it may grow in another, or be amorphous.", "method": "Plane-wave PAW DFT in our DFT code. rev-vdW-DF2 made the structures and vibrations, from starts that learned potentials proposed, and r²SCAN+rVV10, optB88-vdW and RPBE are single points on those structures. optB88-vdW is close kin to rev-vdW-DF2, so their agreement shows little, and RPBE has no dispersion, so it binds large fragments too weakly. A star marks what is adsorbed. Each fragment is alone in its cell on a clean face, where a film that grows is crowded and rough. Energies are electronic, with no zero-point energy unless they say so. The slab is Rh48Si48, with its lowest 48 atoms held, in a cell of 1.58 nm² by 25 Å, with a dipole correction. Its k-mesh is 2×2 shifted for structures and 2×2 shifted for energies, which are extrapolated from a Gaussian smearing of 0.2 eV. Each energy had a search for lower electronic states. rev-vdW-DF2's also tested for a magnet, and the other methods have spin only where it found one. Wavenumbers are with the slab held still, so by the reduced mass the stretch of a bond to one of its atoms is too low, by up to about half where that atom is much the lighter. Reactants and products are each at their lowest found, and apart, from runs that aren't among those timed here. Atoms count as bonded within 1.22 times the sum of their covalent radii plus 0.1 Å, and hollows of different stacking aren't told apart.", "search": "The learned potential PET-MAD began 18 scans and 40 guesses with the bonds half made, and refined the lowest, which it also tried at 24 other places. Another learned potential climbed from 32 copies of the lowest tops. DFT tried 4 of the lowest paths, and a lower one may exist. Moves between sites and conformers are taken to be faster than the step. One calculator jumped between all these structures, which is the likely cause of any warning on its trajectory's energy.", "known_errors": ["Against 15 barriers of small molecules on Ru, Rh, Ir and NiAl, derived from measurements (three are those of functionals that match molecular beams, one of them RPBE), the mean absolute error was 0.41 eV (46% of the mean size) in rev-vdW-DF2, 0.50 (55%) in r²SCAN+rVV10, 0.35 (39%) in optB88-vdW and 0.16 (18%) in RPBE. On average rev-vdW-DF2 put the 7 from the gas 0.56 eV (77%) too low, the 5 splittings on the surface 0.29 eV (31%) too low and the 3 recombinations 0.28 eV (22%) too high. In rev-vdW-DF2, 29 differences between them of over 0.2 eV (0.87 on average) were 58% off, and 86% had the right sign. So rev-vdW-DF2 missed our pass mark (0.2 eV and 25%, with differences under 50% off and 85% right in sign). RPBE met it. Trends between faces are barely tested. No measured case had a halogen, a precursor or a large ligand, or was on Mo or a silicide.", "A random 162 steps were searched again on PET-MAD alone, about three times as hard and from another seed. In rev-vdW-DF2 its top was over 0.1 eV lower (about 14% of a typical barrier) in 24, and that much higher in 11. Only 10 of the lower ones were converged saddles that lead to the products, and those were at most 0.5 eV lower.", "As a test of the program alone, VASP made r²SCAN+rVV10 single points on the same structures for 1099 steps of smaller fragments without spin. Its barriers differed from our DFT code's by a mean 0.004 eV (0.6% of their mean size), and by at most 0.03."], "outcome": "The top is a saddle that was converged on DFT's forces, with a negative curvature along its mode. DFT relaxations from its two sides gave the structures before and after it. Those could stop at 0.05 eV/Å, so either may be a shelf and no true minimum.", "top_above_the_reactants_eV": {"rev-vdW-DF2": 0.72, "r²SCAN+rVV10": 0.86, "optB88-vdW": 0.6, "RPBE": 0.38, "range": "0.48 eV, 75% of their mean size (0.26 eV without RPBE)"}, "reaction_energy_eV": {"rev-vdW-DF2": 0.26, "r²SCAN+rVV10": 0.32, "optB88-vdW": 0.2, "RPBE": -0.22, "range": "0.54 eV, 216% of their mean size (0.12 eV without RPBE)", "signs": "differ, but only by RPBE's"}, "rates": {"about": "By transition-state theory, at kT/h over the highest in free energy of the top and the two sides, with no tunnelling, diffusion or count of equivalent paths. Where two fragments meet, a constant is per site, and is to be multiplied by both coverages. The adsorbate's atoms vibrate harmonically on a rigid slab, with imaginary modes and those under 50 cm⁻¹ raised to that, which understates the entropy of what is loosely bound.", "°C": [200, 300, 400], "forward": {"rev-vdW-DF2_zero_point_change_to_the_top_eV": -0.02, "rev-vdW-DF2_prefactor_over_the_top_at_300_°C_per_s": "4.7e+13", "log10_rate_constant_per_s": {"rev-vdW-DF2": [6.1, 7.5, 8.5], "r²SCAN+rVV10": [4.6, 6.3, 7.4], "optB88-vdW": [7.4, 8.6, 9.4], "RPBE": [9.7, 10.5, 11.0], "range": [5.1, 4.2, 3.6], "range_without_RPBE": [2.8, 2.3, 2.0]}}, "backward": {"rev-vdW-DF2_zero_point_change_to_the_top_eV": 0.0, "rev-vdW-DF2_prefactor_over_the_top_at_300_°C_per_s": "3.0e+12", "log10_rate_constant_per_s": {"rev-vdW-DF2": [7.6, 8.5, 9.1], "r²SCAN+rVV10": [6.7, 7.7, 8.4], "optB88-vdW": [8.2, 9.0, 9.5], "RPBE": [6.1, 7.2, 8.0], "range": [2.1, 1.8, 1.5], "range_without_RPBE": [1.5, 1.3, 1.1]}}}, "in_rev-vdW-DF2": {"apart": {"SiClCH2CHCH2*": "C to 1 Rh; C to 1 Si; Si to 2 Rh", "CH2CHCH2*": "C to 1 Si (×2)", "SiCl*": "Si to 3 Rh and 2 Si"}, "along_the_path": {"before": {"eV_against_the_top_on_the_structures_mesh": -0.03, "parting_C6–Si9_Å": 2.11, "bonded": "C to 1 Si; Si to 2 Rh and 2 Si"}, "top": {"eV_against_the_top_on_the_structures_mesh": 0.0, "parting_C6–Si9_Å": 2.52, "bonded": "C to 1 Si; Si to 2 Rh and 2 Si"}, "after": {"eV_against_the_top_on_the_structures_mesh": -0.55, "parting_C6–Si9_Å": 4.33, "bonded": "C to 1 Si (×2); Si to 4 Rh and 2 Si"}}, "at_the_top": {"bonds_to_the_slab_Å": {"C1–Si(s)": [1.97], "Si9–Rh(s)": [2.44, 2.5], "Si9–Si(s)": [2.5, 2.87]}, "own_bonds_Å": {"C1–C4": 1.46, "C4–C6": 1.37, "Si9–Cl10": 2.16}, "bader_charge_e": -0.29, "bader_charges_e": {"C1": -0.55, "C4": -0.01, "C6": -0.15, "Si9": 0.95, "Cl10": -0.72}, "work_function_eV": {"clean": 4.84, "with_it": 4.73}, "d_band_centre_of_the_bonded_atoms_when_clean_eV": -2.06, "largest_move_of_a_slab_atom_Å": 0.28, "wavenumbers_cm-1": "71i 61 65 105 126 136 159 229 252 297 378 406 480 714 747 870 932 969 1000 1016 1183 1260 1370 1420 1531 2959 3020 3034 3042 3134", "structure_Å": "C1 0.00 0.00 2.22; H2 1.09 0.01 2.38; H3 -0.45 -0.92 2.62; C4 -0.67 1.22 2.67; H5 -0.14 2.16 2.48; C6 -1.95 1.28 3.15; H7 -2.42 0.37 3.53; H8 -2.36 2.23 3.49; Si9 -3.58 0.98 1.25; Cl10 -4.80 -0.20 2.58; Si(s) -0.21 -0.01 0.26; Si(s) -3.19 1.85 -1.46; Rh(s) -2.53 -0.31 -0.53; Rh(s) -5.19 0.58 -0.62; Si(s) -4.83 2.89 0.24"}}, "run_times": ["a search for a fragment's poses with the learned potential PET-MAD (106 atoms): 585 s on 16 vCPUs (AMD EPYC).", "a search for a step's saddles with the learned potential PET-MAD (106 atoms): 819 s on 16 vCPUs (AMD EPYC).", "rev-vdW-DF2 search for a saddle and its ends in our DFT code, with the learned potential PET-MAD choosing the steps, 2 runs (106 atoms): 956 to 1,951 s each on 16 vCPUs (Intel Xeon).", "rev-vdW-DF2 relaxation of a slab in our DFT code (96 atoms): 34 s on 16 vCPUs (AMD EPYC).", "rev-vdW-DF2 single point on a slab in our DFT code, with a search for lower electronic states, 3 runs (96 to 106 atoms): 30 to 337 s each on 16 vCPUs (AMD EPYC).", "r²SCAN+rVV10 single point on a slab in our DFT code, with a search for lower electronic states, 2 runs (96 to 106 atoms): 138 to 165 s each on 16 vCPUs (AMD EPYC).", "optB88-vdW single point on a slab in our DFT code, with a search for lower electronic states, 2 runs (96 to 106 atoms): 26 to 51 s each on 16 vCPUs (AMD EPYC).", "RPBE single point on a slab in our DFT code, with a search for lower electronic states, 2 runs (96 to 106 atoms): 19 to 34 s each on 16 vCPUs (AMD EPYC).", "searches for saddles and their ends with a learned potential, and not DFT (106 atoms): 24 s on one shared H100.", "rev-vdW-DF2 force constants of an adsorbate by finite differences in our DFT code, 2 runs (106 atoms): 584 to 996 s each on 16 vCPUs (AMD EPYC, Intel Xeon)."]}